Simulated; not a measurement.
{"formula": "Co4Ni4Rh", "space_group": "I4/mmm", "property": "magnetocrystalline anisotropy and orbital moments", "method": {"name": "r²SCAN with spin–orbit coupling, in the projected form, by second variation, summed by tetrahedra, without the spins' canting", "program": "dft", "known_error": "On 20 ferromagnetic metals in our tests, given their measured structures and orders, it had the measured easy direction for 16 and the anisotropy constant within a factor of two for 10, but another order can reverse its sign. r²SCAN has no unique form for spins that can tilt. On 60 random magnets with small cells, in the DFT code but with smearing, older PAW data and coarser k-meshes, the spin–orbit part in its multicollinear form, which we trust less, differed from the projected form's by a median of 21%, and had the other sign for 6."}, "notes": ["The anisotropy is for 0 K, and includes the dipolar energy. We haven't tested the orbital moments against measurements.", "The remaining notes are on the crystal's structure and ground state.", "r²SCAN puts the magnetic metals Cr, Fe and Co too low in energy beside many of their compounds, so one that has been made can seem unstable, most of all where that element is among its competing phases.", "r²SCAN can give a metal moments that are too large, or that the real one lacks, and can choose the wrong order."], "caution": "Some of these results are doubtful; see the notes after them.", "values": {"anisotropy_constant_MJ_per_m3": 0.048, "anisotropy_energy_meV_per_magnetic_atom": 0.0038, "easy_axis": "c", "direction_is_clear_of_the_k_point_error": false, "spin_magnetisation_T": 1.3, "orbital_moments_μB": {"spins along c": {"Co": 0.083, "Ni": 0.047, "Rh": 0.06}, "spins along a": {"Co": 0.078, "Ni": 0.048, "Rh": 0.067}}}, "structure": {"cell": {"a": 7.465, "c": 3.572}, "sites": [["Co", "8h", 0.3288, 0.3288, 0], ["Ni", "8i", 0.3378, 0, 0], ["Rh", "2a", 0, 0, 0]], "relaxed_in": "r²SCAN", "starting_structure": "a calculated one from the Alexandria database"}, "ground_state": {"method": "r²SCAN", "program": "dft", "energy_above_hull_meV_per_atom": 28, "magnetic_order": "ferromagnetic"}, "notes_on_the_results": {"notes": ["Spin–orbit coupling is added to the collinear state by second variation. In r²SCAN the spin moments within atomic spheres are Co 2.02, Ni 0.76, Rh 0.86 μB. The magnetic atoms are taken to be those of Co and Ni.", "The easy axis comes out as c. Spins at right angles to it, along a, cost 0.0038 meV per magnetic atom more, so K = 0.048 MJ/m³, to within about 0.062 from the k-points and how they are summed. K is too near its error, so which direction is easier isn't settled.", "In meV per magnetic atom, the energy along a less that along c is made of −0.0065 from spin–orbit coupling in second variation with smearing, +0.0096 from removing the smearing and +0.0006 from the dipolar fields between the atoms (without a sample's shape). Half the change in each element's spin–orbit energy is Co +0.0050, Ni +0.0177, Rh −0.0284. That splits what two elements cause together equally between them, and would add up to the first part if second order were exact. The shares leave out what removing the smearing adds, so they are at best a rough guide to which element causes the anisotropy.", "Orbital moments are means over a site's atoms, projected on orthogonalised (Löwdin) atomic orbitals, in second variation, and positive where parallel to the atom's spin.", "The anisotropy field 2|K|/M would be 0.093 T and the hardness 0.19, but no field, magnetic hardness or energy product is given as a value, since K's sign isn't settled.", "The elements' parts nearly cancel, so second variation may be far off a self-consistent result.", "The dipolar part is summed over the spin density of the run without spin–orbit coupling. It leaves out each atom's field on itself, taking an atom to be all the points that lie nearest to it. With touching spheres as the atoms, it would be +0.0007 meV per magnetic atom, in place of +0.0006.", "In its projected form, r²SCAN sees the spin density only along the direction that is being tested, so a tilt of the spins away from that direction has no exchange field. Symmetry lets the spins cant when they lie along some of these directions. The projected form leaves out the energy of that canting, which can exceed the whole anisotropy, and reverse its sign.", "The finest k-mesh has 10,125 points. The directions' energies are summed on it by tetrahedra, which have no smearing but converge more slowly with the k-mesh. The density, the spin and orbital moments and the elements' shares have a Gaussian smearing of 0.1 eV. The PAW data and the cutoff, of 561 eV, are the defaults of the DFT code.", "The remaining notes are on the crystal's structure and ground state.", "The ground state leaves out spin–orbit coupling, which is strong on Rh, and can change or remove the moments, and with them the order and any gap."]}, "run_times": {"this_property": ["r²SCAN single point (9 atoms, 375 k-points, spin-polarised): 25 s on 4 vCPUs (Intel Xeon).", "NumPy and SciPy, dipolar sum over the spin density: 6 s on 4 vCPUs (Intel Xeon).", "r²SCAN single point with force-theorem magnetic anisotropy, continued from the converged state, 2 runs (9 atoms, 375 k-points, spin-polarised): 3.7 min (3,000-point k-mesh for the non-self-consistent bands) and 7.1 min (10,125-point k-mesh for the non-self-consistent bands) on 4 vCPUs (Intel Xeon).", "Together these used 45 vCPU-minutes."]}}